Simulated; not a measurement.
{"reaction": "AuCl → Au + Cl", "what": "Loss of Cl from gold monochloride as a radical, in the gas", "about": "Each species is calculated as one uncharged molecule in vacuum, in its lowest form found, whatever its form in a real solid, liquid or vapour. Molecules are chosen to fill series, and some have never been made.", "series": ["Loss of Cl from MCl as a radical, in the gas", "Loss of X from AuX as a radical, in the gas"], "method": {"program": "The DFT code, in Gaussian basis sets, with all electrons and scalar relativity (X2C).", "structures": "Shapes, conformers and spins were searched with the learned potential OrbMol-v2. The lowest few of each spin were then relaxed in PBE0-D3(BJ), which also gave the harmonic vibrations. That used x2c-TZVPPall on C and H, and the energies' basis on other atoms.", "energies": "Single points on those structures, each with a search for lower electronic states, in x2c-TZVPPall (quadruple zeta from K on) with added diffuse functions, and with no counterpoise correction. Open shells are unrestricted, and so is a singlet where that lowers it. Each species has the spin that is lowest in ωB97M-V, which is the main method. ωB97M(2) is a double hybrid. Its second-order term can fail badly for a partly filled d shell, above all in the first row.", "CCSD(T)": "On restricted Hartree–Fock orbitals, in x2c-TZVPPall, plus MP2's change on going to x2c-QZVPPall with added diffuse functions. Hf to Hg instead have cc-pwCVTZ-PP and cc-pwCVQZ-PP, with core potentials. The valence is correlated, with any shells just under it, and the rest is frozen. It isn't extrapolated to a complete basis.", "thermal_terms": "An ideal gas at 1 bar, of rigid rotors with PBE0-D3(BJ)'s unscaled harmonic vibrations. The entropy of modes under about 100 cm⁻¹ is damped by Grimme's formula. Only one conformer counts, so entropies and free energies of floppy molecules are rough. All the methods share these terms, and the spin–orbit shift.", "charges_and_bond_orders": "Intrinsic charges and spin populations come from the DFT code's own form of intrinsic atomic orbitals, and bond orders are Wiberg–Mayer indices in similar orbitals.", "spin_orbit_coupling": "Its shift is that of self-consistent two-component PBE0, in a triple-zeta basis with spin–orbit core potentials on heavy atoms. A light degenerate radical has its first-order lowering instead, and a free F, Cl or Br atom has its hydride's shift plus that lowering (an atom's from the DFT code's built-in PBE atom)."}, "check_against_measurements": "This reaction counts as unchecked, as the check had too few cases like it. On 30 measured transition metals' bond enthalpies (nearly all to F, Cl or methyl, and none of them to Zr or Hf), ωB97M-V is off by a mean of 18 kJ/mol (4.8%), and passes the marks that were set beforehand.", "check_of_the_search": "Of 139 random reactions that were searched again, with 2.5 times the effort and other random starts, 0 of 263 species and 2 of 32 saddles came out over 4 kJ/mol lower. The largest fall in a barrier was 41 kJ/mol (13%). The reaction enthalpies moved by a mean of 0.1 kJ/mol (0.04%). That leaves out 1 whose repeat hadn't ended.", "products_less_reactants": {"enthalpy_at_298_K_kJ_per_mol": {"ωB97M-V": 290.7, "PBE0-D3(BJ)": 285.9, "r²SCAN-D4": 299.8, "ωB97M(2)": 286.5, "CCSD(T)": 280.7}, "agreement": "The 5 values agree on its sign. They span 19 kJ/mol, or 7% of ωB97M-V's.", "its_parts_kJ_per_mol": {"ωB97M-V electronic energy": 289.9, "spin–orbit shift": 0.2, "PBE0-D3(BJ) zero-point energy": -2.2, "heating to 298 K": 2.9}, "PBE0-D3(BJ)_entropy_at_298_K_J_per_mol_K": 94, "ωB97M-V_Gibbs_energy_at_1_bar_kJ_per_mol": {"298 K": 263, "500 K": 243, "700 K": 224}, "D3(BJ)_dispersion's_part_of_PBE0's_value_kJ_per_mol": 3.2}, "the_broken_bond_in_PBE0-D3(BJ)": {"ligand": "Cl", "distances_Å": {"Au–Cl": 2.212}, "bond_order": 0.87, "relaxed_force_constant_N_per_m": 243, "ligand's_intrinsic_charge_e": -0.42, "ligand's_Bader_charge_e": -0.36, "electronic_energy_to_part_the_unrelaxed_fragments_kJ_per_mol": 284, "their_relaxation_afterwards_kJ_per_mol": {"the rest": 0, "the ligand": 0}}, "ceilings_on_the_rate": {"method": "A rough ceiling, as no path was searched: the equilibrium constant, times the rate at which the two products would rejoin if every collision of hard spheres 5 Å across did so, and at most kT/h. A barrier to rejoining, a change of spin or the need to line up makes the real rate lower, perhaps by powers of ten. It's the forward rate alone, in the high-pressure limit, so a small molecule at a reactor's pressure can be far slower, and a surface far faster. The rates aren't checked against measurements, and an error of 10 kJ/mol changes one 8-fold at 300 °C. The methods share their entropies, whose error can be tenfold too, and isn't in the spread.", "200 °C": {"log10_of_the_rate_per_s": {"ωB97M-V": -17.3, "PBE0-D3(BJ)": -16.8, "r²SCAN-D4": -18.3, "ωB97M(2)": -16.9, "CCSD(T)": -16.2}, "spread_across_methods_in_powers_of_ten": 2.1, "in_ωB97M-V": {"set_by": "the products' parting", "ΔH_kJ_per_mol": 292, "log10_of_the_prefactor_of_exp(−ΔH/RT)_per_s": 14.9}}, "300 °C": {"log10_of_the_rate_per_s": {"ωB97M-V": -11.7, "PBE0-D3(BJ)": -11.3, "r²SCAN-D4": -12.6, "ωB97M(2)": -11.3, "CCSD(T)": -10.8}, "spread_across_methods_in_powers_of_ten": 1.7, "in_ωB97M-V": {"set_by": "the products' parting", "ΔH_kJ_per_mol": 293, "log10_of_the_prefactor_of_exp(−ΔH/RT)_per_s": 14.9}}, "400 °C": {"log10_of_the_rate_per_s": {"ωB97M-V": -7.8, "PBE0-D3(BJ)": -7.4, "r²SCAN-D4": -8.5, "ωB97M(2)": -7.5, "CCSD(T)": -7.0}, "spread_across_methods_in_powers_of_ten": 1.5, "in_ωB97M-V": {"set_by": "the products' parting", "ΔH_kJ_per_mol": 293, "log10_of_the_prefactor_of_exp(−ΔH/RT)_per_s": 14.9}}}, "species": [{"species": "AuCl", "name": "gold monochloride", "formula": "AuCl", "spin": "singlet", "spins_tried": ["singlet", "triplet"], "starts_relaxed": {"by the learned potential": 14, "by DFT, until clearly higher": 2}, "in_PBE0-D3(BJ)": {"bonds_to_the_centre": [{"ligand": "Cl", "count": 1, "distances_Å": {"Au–Cl": 2.212}, "bond_order": 0.87, "relaxed_force_constant_N_per_m": 243, "ligand's_intrinsic_charge_e": -0.42}], "centre's_charge_e": {"intrinsic": 0.42, "Bader": 0.36}, "dipole_moment_D": 3.75, "highest_filled_level_eV": -8.01, "orbital_gap_eV": 4.24, "zero_point_energy_kJ_per_mol": 2.2, "entropy_at_298_K_J_per_mol_K": 252, "strongest_harmonic_infrared_bands_[cm⁻¹,km/mol]": [[371, 10]], "atoms_Å": "Au 0.000 0.000 0.000; Cl 0.393 0.899 1.983"}}, {"species": "Au", "name": "gold atom", "formula": "Au", "spin": "doublet", "⟨S²⟩_in_ωB97M-V": 0.751, "in_PBE0-D3(BJ)": {"centre's_intrinsic_spin_population": 1.0, "dipole_moment_D": 0.0, "highest_filled_level_eV": -6.69, "orbital_gap_eV": 2.63, "zero_point_energy_kJ_per_mol": 0.0, "entropy_at_298_K_J_per_mol_K": 181, "atoms_Å": "Au 0.000 0.000 0.000"}}, {"species": "Cl", "name": "chlorine atom", "formula": "Cl", "smiles": "[Cl]", "spin": "doublet", "⟨S²⟩_in_ωB97M-V": 0.752}], "run_times": ["search over shapes, conformers and spins, with the learned potential OrbMol-v2 (2 atoms): 10 s on 4 vCPUs (AMD EPYC).", "PBE0-D3(BJ) relaxations and vibrations, in the DFT code, 3 runs (1 to 2 atoms): 5 to 69 s each on 4 vCPUs (AMD EPYC, Intel Xeon).", "single points in four functionals, with PBE0's charges and bond orders, in the DFT code, 3 runs (1 to 2 atoms): 7 to 54 s each on 4 vCPUs (AMD EPYC, Intel Xeon).", "PBE0 single points without and with spin–orbit coupling, in the DFT code, 3 runs (1 to 2 atoms): 3 to 6 s each on 4 vCPUs (AMD EPYC).", "CCSD(T) in a triple-zeta basis, and MP2 in a quadruple-zeta one, in the DFT code (2 atoms): 7 s on 8 vCPUs (AMD EPYC).", "CCSD(T) in a triple-zeta basis, and MP2 in a quadruple-zeta one, in the DFT code, 2 runs (1 atoms): 4 to 8 s each on 4 vCPUs (AMD EPYC).", "PBE0-D3(BJ) single points of the two unrelaxed fragments, in the DFT code (1 atoms): 10 s on 4 vCPUs (AMD EPYC)."]}